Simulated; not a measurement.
{"formula": "BaS2", "space_group": "Immm", "property": "electric field gradients and quadrupole couplings", "method": {"name": "r²SCAN+rVV10", "program": "dft", "known_error": "In our tests on 74 crystals, 83 quadrupole couplings of various elements lay typically 10% from the measured ones, and within 25% four times in five, though small ones can be far off."}, "notes": ["The gradients are for atoms at rest. Vzz is the tensor's principal value of largest size. A coupling is the size of eQVzz/h, for the isotope's tabulated quadrupole moment Q (Stone, IAEA, INDC(NDS)-0833, 2021).", "The remaining notes are on the crystal's structure and ground state.", "The gap in r²SCAN+rVV10 is typically 20 to 30% too narrow, by our tests."], "structure": {"cell": {"a": 5.315, "b": 5.622, "c": 6.036}, "sites": [["Ba", "2a", 0, 0, 0], ["S", "4f", 0.3015, 0.5, 0]], "relaxed_in": "r²SCAN+rVV10", "starting_structure": "a calculated one from the Alexandria database"}, "values": {"sites": {"Ba": {"Vzz_1e21_V_per_m2": 6.23, "asymmetry": 0.22, "isotope": "137Ba", "quadrupole_coupling_size_MHz": 35.6, "highest_NQR_line_MHz": 17.9}, "S": {"Vzz_1e21_V_per_m2": 27.5, "asymmetry": 0.07, "Vzz_axis": "along a (towards a neighbouring S)", "isotope": "33S", "quadrupole_coupling_size_MHz": 46.1, "highest_NQR_line_MHz": 23.1}}}, "ground_state": {"method": "r²SCAN+rVV10", "program": "dft", "energy_above_hull_meV_per_atom": 49, "magnetic_order": "none"}, "notes_on_the_results": {"notes": ["By Löwdin's projections, S's p orbital along the axis of Vzz holds 1.04 electrons, and the two across it 1.74 each on average. These counts move charge from anions to cations, so they compare only between sites with like neighbours, and to about 0.03 electron. In our tests such counts followed large changes of a gradient, but not always those of about 10%.", "The remaining notes are on the crystal's structure and ground state.", "Another structure of this formula, a measured one (COD 2106695) in space group C2/c, lies 43 meV per atom below the crystal."]}, "run_times": {"this_property": ["r²SCAN+rVV10 single point with electric field gradients (3 atoms, 432 k-points): 7 s on 4 vCPUs (AMD EPYC).", "r²SCAN+rVV10 single point (3 atoms, 432 k-points): 6 s on 4 vCPUs (AMD EPYC).", "Together these used 52 vCPU-seconds."]}}